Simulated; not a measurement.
{"material": "WNi₄ on Ge(001)", "family": "metallic compounds on silicon and germanium", "design": {"semiconductor": "Ge", "face": "(001)", "contact": "WNi4"}, "name": "WNi₄ on Ge(001)", "semiconductor": "Ge", "semiconductor_face": "(001)", "contact": "WNi4", "contact_structure": "relaxed from COD 1523560", "contact_space_group": "I4/m", "spin": "none, so any magnetic order is left out", "terminating_element": null, "segregated_element": null, "method": "Periodic cells of alternating semiconductor and contact, each with two interfaces and its own orientation of the contact, which takes the strain. The learned potential PET-MAD chose each cell's endings and arrangement. Our DFT code then relaxed all but the semiconductor's middle in r²SCAN (PAW, 480 eV). A barrier joins r²SCAN's Fermi level to the bulk's HSE06 band edges through the electrostatic potential in that middle, with spin–orbit coupling in the valence edge. It and the interface energy are means of the cell's two interfaces. The interface energy is against the bulk semiconductor and the strained contact, whose strain energy is the learned potential's, at the chemical potentials given, which are in the middle of any range that is left free, and against the pure element for any added atoms. That with no reservoir has each cell at the potentials that favour it least, of those that the two crystals allow. A relaxation has settled once its forces are under 0.12 eV/Å and the next step promises under 0.03 eV, or once they are under 0.35 eV/Å and two steps have gained under 0.03 eV.", "check_against_measurements": {"summary": "This method failed its comparison with measurements on such contacts. Against published barriers of 12 compound contacts on Si and Ge, half of them sputtered nitrides and most with one reading, it was 0.30 eV off (root mean square). The difference between two contacts was 0.36 eV off, which is worse than the 0.26 eV of predicting none, and had the right sign in only 7 of 18 pairs that differ by 0.2 eV or more. Three of the nitrides, including the worst miss, had an amorphous layer at the interface, which the calculation lacks, but it fails without them too. SiGe and interface energies are unchecked. So these values are this method's, and aren't known to be a real contact's.", "properties": {}}, "known_limit": "In the comparison with measurements, six of the seven contacts on Ge whose electron barriers were calculated under 0.35 eV measure 0.49 to 0.60 eV. So a low calculated electron barrier on Ge, or a high one for holes, is probably not a real contact's.", "notes": ["every interface is clean and at 0 K; the search lets the outer 3 to 4 Å of each crystal mix, which for a reactive metal can take up most or all of the contact, as that may be only 11 Å thick", "the search is short and can miss the lowest arrangement, and the barriers have no image lowering or band bending", "the k-mesh is shifted to leave out the zone's centre, so states at a band's very edge aren't sampled; a negative barrier means that the Fermi level lies in the band, and its size is rough", "VASP supplied the band edges' small steps from the k-mesh to the true extrema, and the spin–orbit shift"], "caution": "Some of these results are doubtful; see the notes after them.", "electron_barrier_eV": 0.59, "hole_barrier_eV": 0.06, "hse06_band_gap_eV": 0.65, "interface_energy_J_per_m2": 0.51, "interface_energy_with_no_reservoir_J_per_m2": 0.59, "values_are": "means over the cells", "cells_without_a_result": 0, "barrier_standard_error_eV": 0.1, "barrier_standard_error_is": "from the 0.14 eV by which such a contact's cells usually scatter", "chemical_potentials_against_the_elements_eV": {"Ge": 0.0, "W": -0.15, "Ni": -0.04}, "cells": [{"contact_face": "(110)", "contact_strains_percent": [-0.1, -2.2], "area_angstrom2": 96.6, "formula": "Ge103Ni114W21", "electron_barrier_eV": 0.66, "hole_barrier_eV": -0.01, "interface_energy_J_per_m2": 0.34, "k_mesh": [4, 2, 1], "largest_force_eV_per_angstrom": 0.04, "relaxation_settled": true, "thickest_mixed_layer_angstrom": 1.2, "contact_atoms": 135, "contact_atoms_over_3.6_angstrom_from_the_semiconductors": 78, "structure_from_the_learned_potential": {"lattice_angstrom": [[-8.027, 0.0, 0.0], [-4.013, -12.04, 0.0], [-1.96, -2.132, 39.201]], "species": ["W", "W", "W", "W", "W", "W", "W", "Ni", "Ni", "Ni", "Ni", "Ni", "Ni", "Ni", "Ni", "Ni", "Ni", "Ni", "Ni", "Ni", "Ni", "Ni", "Ni", "Ni", "Ni", "Ni", "Ni", "Ni", "Ni", "Ni", "Ni", "Ni", "Ni", "Ni", "Ni", "Ge", "Ge", "Ge", "Ge", "Ge", "Ge", "Ge", "Ni", "Ge", "Ge", "Ge", "Ge", "Ge", "Ge", "Ge", "Ge", "Ge", "Ge", "Ge", "Ge", "Ge", "Ge", "Ge", "Ge", "Ge", "Ge", "Ge", "Ge", "Ge", "Ge", "Ge", "Ge", "Ge", "Ge", "Ge", "Ge", "Ge", "Ge", "Ge", "Ge", "Ge", "Ge", "Ge", "Ge", "Ge", "Ge", "Ge", "Ge", "Ge", "Ge", "Ge", "Ge", "Ge", "Ge", "Ge", "Ge", "Ge", "Ge", "Ge", "Ge", "Ge", "Ge", "Ge", "Ge", "Ge", "Ge", "Ge", "Ge", "Ge", "Ge", "Ge", "Ge", "Ge", "Ge", "Ge", "Ge", "Ge", "Ge", "Ge", "Ge", "Ge", "Ge", "Ge", "Ge", "Ge", "Ge", "Ge", "Ge", "Ge", "Ge", "Ge", "Ge", "Ge", "Ge", "Ge", "Ge", "Ge", "Ni", "Ni", "Ge", "Ge", "Ge", "Ge", "Ge", "Ge", "Ge", "Ni", "Ni", "Ni", "Ni", "Ni", "Ni", "Ni", "Ni", "Ni", "Ni", "Ni", "Ni", "Ni", "Ni", "Ni", "Ni", "Ni", "Ni", "Ni", "Ni", "Ni", "Ni", "Ni", "Ni", "Ni", "Ni", "Ni", "W", "W", "W", "W", "W", "W", "W", "Ni", "Ni", "Ni", "Ni", "Ni", "Ni", "Ni", "Ni", "Ni", "Ni", "Ni", "Ni", "Ni", "Ni", "Ni", "Ni", "Ni", "Ni", "Ni", "Ni", "Ni", "Ni", "Ni", "Ni", "Ni", "Ni", "Ni", "Ni", "W", "W", "W", "W", "W", "W", "W", "Ni", "Ni", "Ni", "Ni", "Ni", "Ni", "Ni", "Ni", "Ni", "Ni", "Ni", "Ni", "Ni", "Ni", "Ni", "Ni", "Ni", "Ni", "Ni", "Ni", "Ni", "Ni", "Ni", "Ni", "Ni", "Ni", "Ni", "Ni"], "cartesian_positions_angstrom": [[-7.749, -6.011, -15.374], [-7.75, -9.452, -15.36], [-3.729, -11.168, -15.355], [-3.729, -0.856, -15.355], [-7.75, -2.572, -15.361], [-3.729, -7.727, -15.353], [-3.729, -4.296, -15.353], [-6.133, -7.737, -14.548], [-6.133, -4.286, -14.548], [-6.132, -0.857, -14.532], [-6.132, -11.167, -14.532], [-2.122, -6.012, -14.522], [-10.146, -9.442, -14.514], [-2.119, -2.582, -14.514], [-0.542, -0.843, -13.753], [-8.569, -11.181, -13.752], [-4.545, -9.438, -13.753], [-8.573, -7.72, -13.759], [-8.573, -4.305, -13.76], [-4.545, -2.587, -13.752], [-4.547, -6.011, -13.748], [-6.881, -6.013, -12.969], [-6.928, -9.453, -12.949], [-6.928, -2.573, -12.949], [-10.922, -11.177, -12.925], [-2.896, -0.848, -12.925], [-2.936, -7.695, -12.895], [-2.936, -4.331, -12.895], [-5.337, -11.121, -12.039], [-5.338, -0.905, -12.039], [-9.364, -6.012, -12.046], [-9.337, -9.421, -12.038], [-1.309, -2.603, -12.037], [-5.356, -7.771, -12.025], [-5.357, -4.252, -12.022], [-7.746, -7.681, -11.52], [-7.747, -4.344, -11.522], [-7.82, -0.866, -11.5], [-7.82, -11.159, -11.499], [-3.74, -9.46, -11.482], [-3.738, -2.565, -11.483], [-3.956, -6.012, -11.373], [-6.28, -6.014, -10.361], [-5.971, -1.87, -9.957], [-5.972, -10.159, -9.955], [-9.99, -6.019, -9.836], [-9.908, -9.905, -9.828], [-1.881, -2.132, -9.825], [-6.08, -7.837, -8.828], [-6.08, -4.192, -8.829], [-9.979, -11.965, -8.459], [-1.95, -0.067, -8.46], [-10.024, -7.968, -8.378], [-1.998, -4.069, -8.376], [-4.127, -8.0, -7.176], [-4.128, -4.033, -7.176], [-7.939, -4.027, -7.124], [-7.94, -8.007, -7.122], [-7.979, -12.033, -7.05], [-7.98, -0.0, -7.048], [-8.002, -6.017, -5.678], [-8.007, -2.031, -5.673], [-4.042, -6.017, -5.704], [-4.03, -2.04, -5.693], [-8.007, -10.004, -5.673], [-4.03, -9.993, -5.692], [-6.02, -10.033, -4.257], [-6.02, -6.02, -4.257], [-10.033, -10.033, -4.257], [-2.007, -6.02, -4.257], [-2.007, -2.007, -4.257], [-6.02, -2.007, -4.257], [-6.02, -8.027, -2.838], [-6.02, -4.013, -2.838], [-10.033, -8.027, -2.838], [-2.007, -4.013, -2.838], [-2.007, 0.0, -2.838], [-6.02, 0.0, -2.838], [-4.013, -12.04, -1.419], [-4.013, -8.027, -1.419], [-8.027, -12.04, -1.419], [-8.027, -8.027, -1.419], [-8.027, -4.013, -1.419], [-4.013, -4.013, -1.419], [-4.013, -10.033, 0.0], [-4.013, -6.02, 0.0], [-8.027, -10.033, 0.0], [-8.027, -6.02, 0.0], [-8.027, -2.007, 0.0], [-4.013, -2.007, 0.0], [-6.02, -2.007, 1.419], [-10.033, -10.033, 1.419], [-2.007, -2.007, 1.419], [-6.02, -10.033, 1.419], [-6.02, -6.02, 1.419], [-2.007, -6.02, 1.419], [-6.02, 0.0, 2.838], [-10.033, -8.027, 2.838], [-2.007, 0.0, 2.838], [-6.02, -8.027, 2.838], [-6.02, -4.013, 2.838], [-2.007, -4.013, 2.838], [-4.013, -4.013, 4.257], [-8.027, -12.04, 4.257], [-8.027, -4.013, 4.257], [-4.013, -12.04, 4.257], [-4.013, -8.027, 4.257], [-8.027, -8.027, 4.257], [-4.037, -2.01, 5.736], [-8.012, -10.032, 5.696], [-8.069, -2.008, 5.639], [-4.019, -10.033, 5.709], [-4.024, -6.019, 5.625], [-7.992, -6.019, 5.705], [-2.053, -6.068, 7.032], [-6.137, -1.99, 7.103], [-10.016, -10.02, 7.131], [-5.938, -5.983, 7.127], [-1.968, -2.025, 7.146], [-6.024, -10.042, 7.169], [-2.013, -4.113, 8.485], [-10.033, -12.027, 8.544], [-9.995, -8.004, 8.543], [-5.892, -7.993, 8.559], [-6.093, -3.965, 8.588], [-1.902, -0.031, 8.606], [-7.951, -7.521, 9.875], [-4.122, -3.116, 9.887], [-4.003, -0.478, 9.911], [-8.028, -4.959, 9.918], [-3.913, -8.038, 10.138], [-11.947, -11.826, 10.159], [-2.422, -4.539, 10.731], [-4.002, -9.911, 11.753], [-9.629, -9.877, 11.812], [-5.698, -4.729, 11.861], [-1.523, -2.838, 11.91], [-9.751, -6.456, 11.915], [-5.727, -1.292, 11.926], [-5.771, -8.172, 11.949], [-5.81, -11.536, 11.954], [-4.086, -6.467, 12.046], [-8.114, -11.65, 12.155], [-8.052, -1.102, 12.176], [-8.105, -8.114, 12.173], [-4.061, -3.042, 12.274], [-8.078, -4.688, 12.275], [-10.572, -8.209, 13.233], [-6.53, -2.995, 13.27], [-10.526, -11.522, 13.264], [-6.564, -9.853, 13.285], [-6.51, -6.419, 13.287], [-2.492, -4.681, 13.291], [-2.506, -1.268, 13.295], [-8.871, -9.856, 14.074], [-4.84, -8.167, 14.088], [-4.838, -11.539, 14.093], [-4.848, -4.722, 14.091], [-8.862, -6.437, 14.088], [-4.846, -1.266, 14.094], [-8.849, -2.966, 14.119], [-3.27, -6.436, 14.852], [-7.282, -1.242, 14.858], [-7.29, -11.578, 14.869], [-7.29, -4.708, 14.867], [-7.288, -8.143, 14.874], [-3.276, -2.982, 14.879], [-11.294, -9.858, 14.904], [-9.684, -8.144, 15.692], [-5.671, -2.986, 15.695], [-9.679, -11.579, 15.697], [-5.663, -6.429, 15.701], [-1.655, -4.706, 15.7], [-1.65, -1.247, 15.708], [-5.67, -9.858, 15.716], [-4.049, -1.262, 16.52], [-4.048, -11.581, 16.53], [-8.066, -9.86, 16.522], [-4.048, -4.706, 16.518], [-8.06, -2.979, 16.521], [-4.049, -8.139, 16.528], [-8.063, -6.425, 16.518], [-6.476, -1.263, 17.339], [-6.481, -11.581, 17.349], [-10.488, -9.861, 17.349], [-6.477, -4.705, 17.339], [-2.462, -2.98, 17.34], [-6.48, -8.141, 17.349], [-2.464, -6.423, 17.341], [-4.869, -2.984, 18.124], [-0.855, -1.262, 18.132], [-8.882, -11.584, 18.13], [-4.869, -6.421, 18.132], [-8.881, -4.702, 18.129], [-4.867, -9.862, 18.136], [-8.883, -8.141, 18.127], [-7.294, -2.983, 18.952], [-3.281, -1.265, 18.954], [-11.307, -11.585, 18.955], [-7.294, -6.421, 18.954], [-3.28, -4.702, 18.95], [-7.295, -9.863, 18.956], [-3.281, -8.142, 18.954], [-5.68, -4.701, 19.772], [-1.667, -2.983, 19.771], [-5.68, -1.265, 19.77], [-5.68, -8.142, 19.775], [-9.694, -6.42, 19.768], [-5.68, -11.584, 19.775], [-9.693, -9.863, 19.771], [-4.067, -2.983, 20.592], [-8.08, -1.265, 20.594], [-8.08, -11.585, 20.592], [-4.068, -6.421, 20.591], [-8.079, -4.702, 20.592], [-4.067, -9.865, 20.593], [-8.081, -8.142, 20.592], [-6.491, -2.984, 21.418], [-2.478, -1.264, 21.418], [-10.506, -11.586, 21.414], [-6.491, -6.422, 21.418], [-2.48, -4.701, 21.413], [-6.491, -9.864, 21.418], [-10.508, -8.143, 21.408], [-4.882, -4.703, 22.203], [-8.897, -2.984, 22.203], [-4.884, -1.264, 22.203], [-4.882, -8.143, 22.2], [-8.897, -6.421, 22.196], [-4.882, -11.585, 22.205], [-8.897, -9.866, 22.197], [-7.308, -4.704, 23.025], [-3.298, -2.984, 23.027], [-7.311, -1.265, 23.028], [-7.31, -8.144, 23.024], [-3.3, -6.423, 23.017], [-7.308, -11.585, 23.025], [-11.326, -9.865, 23.018]]}, "structure_relaxed_in_r2scan": {"lattice_angstrom": [[-8.027, 0.0, 0.0], [-4.013, -12.04, 0.0], [-1.968, -2.128, 39.204]], "species": ["W", "W", "W", "W", "W", "W", "W", "Ni", "Ni", "Ni", "Ni", "Ni", "Ni", "Ni", "Ni", "Ni", "Ni", "Ni", "Ni", "Ni", "Ni", "Ni", "Ni", "Ni", "Ni", "Ni", "Ni", "Ni", "Ni", "Ni", "Ni", "Ni", "Ni", "Ni", "Ni", "Ge", "Ge", "Ge", "Ge", "Ge", "Ge", "Ge", "Ni", "Ge", "Ge", "Ge", "Ge", "Ge", "Ge", "Ge", "Ge", "Ge", "Ge", "Ge", "Ge", "Ge", "Ge", "Ge", "Ge", "Ge", "Ge", "Ge", "Ge", "Ge", "Ge", "Ge", "Ge", "Ge", "Ge", "Ge", "Ge", "Ge", "Ge", "Ge", "Ge", "Ge", "Ge", "Ge", "Ge", "Ge", "Ge", "Ge", "Ge", "Ge", "Ge", "Ge", "Ge", "Ge", "Ge", "Ge", "Ge", "Ge", "Ge", "Ge", "Ge", "Ge", "Ge", "Ge", "Ge", "Ge", "Ge", "Ge", "Ge", "Ge", "Ge", "Ge", "Ge", "Ge", "Ge", "Ge", "Ge", "Ge", "Ge", "Ge", "Ge", "Ge", "Ge", "Ge", "Ge", "Ge", "Ge", "Ge", "Ge", "Ge", "Ge", "Ge", "Ge", "Ge", "Ge", "Ge", "Ge", "Ge", "Ni", "Ni", "Ge", "Ge", "Ge", "Ge", "Ge", "Ge", "Ge", "Ni", "Ni", "Ni", "Ni", "Ni", "Ni", "Ni", "Ni", "Ni", "Ni", "Ni", "Ni", "Ni", "Ni", "Ni", "Ni", "Ni", "Ni", "Ni", "Ni", "Ni", "Ni", "Ni", "Ni", "Ni", "Ni", "Ni", "W", "W", "W", "W", "W", "W", "W", "Ni", "Ni", "Ni", "Ni", "Ni", "Ni", "Ni", "Ni", "Ni", "Ni", "Ni", "Ni", "Ni", "Ni", "Ni", "Ni", "Ni", "Ni", "Ni", "Ni", "Ni", "Ni", "Ni", "Ni", "Ni", "Ni", "Ni", "Ni", "W", "W", "W", "W", "W", "W", "W", "Ni", "Ni", "Ni", "Ni", "Ni", "Ni", "Ni", "Ni", "Ni", "Ni", "Ni", "Ni", "Ni", "Ni", "Ni", "Ni", "Ni", "Ni", "Ni", "Ni", "Ni", "Ni", "Ni", "Ni", "Ni", "Ni", "Ni", "Ni"], "cartesian_positions_angstrom": [[-7.757, -6.015, -15.376], [-7.755, -9.451, -15.366], [-3.736, -11.172, -15.355], [-3.736, -0.859, -15.355], [-7.754, -2.58, -15.364], [-3.735, -7.735, -15.353], [-3.734, -4.295, -15.353], [-6.146, -7.743, -14.543], [-6.146, -4.288, -14.543], [-6.15, -0.858, -14.531], [-6.149, -11.173, -14.529], [-2.139, -6.015, -14.512], [-10.158, -9.451, -14.507], [-2.131, -2.579, -14.507], [-0.548, -0.848, -13.754], [-8.577, -11.185, -13.755], [-4.554, -9.447, -13.755], [-8.586, -7.724, -13.768], [-8.585, -4.307, -13.768], [-4.555, -2.586, -13.755], [-4.557, -6.017, -13.754], [-6.9, -6.014, -12.974], [-6.934, -9.448, -12.957], [-6.933, -2.582, -12.953], [-10.929, -11.183, -12.92], [-2.903, -0.849, -12.923], [-2.941, -7.704, -12.893], [-2.942, -4.328, -12.895], [-5.36, -11.123, -12.051], [-5.361, -0.908, -12.051], [-9.375, -6.016, -12.053], [-9.343, -9.43, -12.037], [-1.316, -2.602, -12.036], [-5.369, -7.75, -12.045], [-5.368, -4.282, -12.044], [-7.76, -7.678, -11.521], [-7.76, -4.353, -11.521], [-7.817, -0.873, -11.481], [-7.815, -11.158, -11.485], [-3.757, -9.454, -11.469], [-3.758, -2.576, -11.469], [-3.954, -6.016, -11.356], [-6.284, -6.016, -10.336], [-5.931, -1.897, -9.943], [-5.926, -10.134, -9.942], [-10.0, -6.014, -9.831], [-9.907, -9.9, -9.827], [-1.882, -2.129, -9.826], [-6.081, -7.823, -8.803], [-6.083, -4.208, -8.803], [-9.958, -11.967, -8.467], [-1.931, -0.064, -8.466], [-10.026, -7.965, -8.374], [-1.999, -4.065, -8.373], [-4.132, -8.004, -7.168], [-4.132, -4.029, -7.169], [-7.938, -4.028, -7.11], [-7.938, -8.008, -7.112], [-7.964, -12.026, -7.049], [-7.964, -0.009, -7.048], [-8.003, -6.019, -5.672], [-8.005, -2.032, -5.67], [-4.04, -6.017, -5.7], [-4.031, -2.035, -5.695], [-8.006, -10.004, -5.67], [-4.03, -9.999, -5.695], [-6.02, -10.033, -4.257], [-6.02, -6.02, -4.257], [-10.033, -10.033, -4.257], [-2.007, -6.02, -4.257], [-2.007, -2.007, -4.257], [-6.02, -2.007, -4.257], [-6.02, -8.027, -2.838], [-6.02, -4.013, -2.838], [-10.033, -8.027, -2.838], [-2.007, -4.013, -2.838], [-2.007, 0.0, -2.838], [-6.02, 0.0, -2.838], [-4.013, -12.04, -1.419], [-4.013, -8.027, -1.419], [-8.027, -12.04, -1.419], [-8.027, -8.027, -1.419], [-8.027, -4.013, -1.419], [-4.013, -4.013, -1.419], [-4.013, -10.033, 0.0], [-4.013, -6.02, 0.0], [-8.027, -10.033, 0.0], [-8.027, -6.02, 0.0], [-8.027, -2.007, 0.0], [-4.013, -2.007, 0.0], [-6.02, -2.007, 1.419], [-10.033, -10.033, 1.419], [-2.007, -2.007, 1.419], [-6.02, -10.033, 1.419], [-6.02, -6.02, 1.419], [-2.007, -6.02, 1.419], [-6.02, 0.0, 2.838], [-10.033, -8.027, 2.838], [-2.007, 0.0, 2.838], [-6.02, -8.027, 2.838], [-6.02, -4.013, 2.838], [-2.007, -4.013, 2.838], [-4.013, -4.013, 4.257], [-8.027, -12.04, 4.257], [-8.027, -4.013, 4.257], [-4.013, -12.04, 4.257], [-4.013, -8.027, 4.257], [-8.027, -8.027, 4.257], [-4.039, -2.007, 5.729], [-8.01, -10.031, 5.69], [-8.063, -2.007, 5.631], [-4.011, -10.035, 5.701], [-4.021, -6.018, 5.625], [-8.004, -6.02, 5.704], [-2.057, -6.06, 7.053], [-6.134, -1.99, 7.101], [-10.016, -10.017, 7.124], [-5.949, -5.985, 7.112], [-1.97, -2.012, 7.128], [-6.015, -10.039, 7.152], [-1.99, -4.077, 8.477], [-10.029, -12.024, 8.535], [-9.984, -8.009, 8.55], [-5.898, -7.998, 8.535], [-6.075, -3.97, 8.567], [-1.906, -0.022, 8.585], [-7.938, -7.484, 9.858], [-4.094, -3.135, 9.859], [-4.006, -0.52, 9.886], [-8.004, -4.94, 9.905], [-3.93, -8.053, 10.122], [-11.959, -11.832, 10.143], [-2.376, -4.542, 10.727], [-3.992, -9.925, 11.714], [-9.618, -9.876, 11.824], [-5.702, -4.733, 11.857], [-1.504, -2.842, 11.913], [-9.761, -6.457, 11.933], [-5.74, -1.29, 11.942], [-5.753, -8.19, 11.966], [-5.809, -11.527, 11.972], [-4.09, -6.473, 12.03], [-8.113, -11.657, 12.127], [-8.055, -1.087, 12.162], [-8.096, -8.104, 12.153], [-4.075, -3.055, 12.255], [-8.067, -4.695, 12.285], [-10.553, -8.216, 13.234], [-6.509, -2.998, 13.279], [-10.506, -11.518, 13.269], [-6.563, -9.853, 13.297], [-6.475, -6.421, 13.29], [-2.467, -4.672, 13.292], [-2.489, -1.275, 13.292], [-8.861, -9.854, 14.092], [-4.82, -8.17, 14.101], [-4.821, -11.543, 14.102], [-4.828, -4.716, 14.092], [-8.845, -6.448, 14.089], [-4.83, -1.258, 14.098], [-8.828, -2.965, 14.129], [-3.252, -6.435, 14.842], [-7.264, -1.24, 14.861], [-7.271, -11.583, 14.876], [-7.278, -4.717, 14.86], [-7.271, -8.142, 14.882], [-3.262, -2.977, 14.872], [-11.278, -9.864, 14.913], [-9.684, -8.144, 15.698], [-5.666, -2.986, 15.694], [-9.675, -11.577, 15.705], [-5.656, -6.426, 15.705], [-1.652, -4.707, 15.7], [-1.646, -1.249, 15.712], [-5.667, -9.859, 15.72], [-4.057, -1.263, 16.521], [-4.056, -11.581, 16.531], [-8.069, -9.859, 16.531], [-4.051, -4.705, 16.511], [-8.065, -2.981, 16.523], [-4.055, -8.138, 16.525], [-8.069, -6.424, 16.519], [-6.478, -1.267, 17.328], [-6.481, -11.583, 17.34], [-10.489, -9.86, 17.344], [-6.479, -4.704, 17.326], [-2.462, -2.983, 17.328], [-6.48, -8.137, 17.34], [-2.465, -6.421, 17.33], [-4.866, -2.985, 18.135], [-0.852, -1.263, 18.143], [-8.878, -11.584, 18.142], [-4.866, -6.416, 18.143], [-8.877, -4.701, 18.141], [-4.866, -9.86, 18.145], [-8.877, -8.137, 18.141], [-7.288, -2.984, 18.956], [-3.274, -1.266, 18.956], [-11.301, -11.586, 18.956], [-7.288, -6.42, 18.96], [-3.274, -4.7, 18.953], [-7.288, -9.862, 18.96], [-3.276, -8.139, 18.954], [-5.686, -4.7, 19.776], [-1.672, -2.984, 19.773], [-5.686, -1.264, 19.77], [-5.686, -8.141, 19.779], [-9.701, -6.42, 19.771], [-5.687, -11.584, 19.778], [-9.7, -9.863, 19.773], [-4.084, -2.981, 20.594], [-8.096, -1.264, 20.596], [-8.095, -11.586, 20.596], [-4.085, -6.42, 20.594], [-8.095, -4.7, 20.597], [-4.085, -9.864, 20.596], [-8.096, -8.142, 20.599], [-6.506, -2.983, 21.412], [-2.492, -1.267, 21.412], [-10.522, -11.588, 21.404], [-6.504, -6.421, 21.414], [-2.496, -4.7, 21.406], [-6.504, -9.866, 21.414], [-10.525, -8.143, 21.396], [-4.889, -4.7, 22.219], [-8.906, -2.981, 22.216], [-4.893, -1.266, 22.215], [-4.892, -8.144, 22.217], [-8.905, -6.421, 22.206], [-4.889, -11.587, 22.219], [-8.905, -9.866, 22.207], [-7.312, -4.702, 23.03], [-3.3, -2.982, 23.035], [-7.313, -1.267, 23.034], [-7.316, -8.144, 23.036], [-3.307, -6.422, 23.016], [-7.312, -11.586, 23.03], [-11.332, -9.865, 23.016]]}}, {"contact_face": "(001)", "contact_strains_percent": [-0.1, -0.1], "area_angstrom2": 64.4, "formula": "Ge64Ni63W12", "electron_barrier_eV": 0.52, "hole_barrier_eV": 0.13, "interface_energy_J_per_m2": 0.67, "depth_of_the_deepest_atom_whose_bonding_differs_from_the_bulks_angstrom": 4.3, "k_mesh": [4, 4, 1], "largest_force_eV_per_angstrom": 0.034, "relaxation_settled": true, "thickest_mixed_layer_angstrom": 2.0, "contact_atoms": 75, "contact_atoms_over_3.6_angstrom_from_the_semiconductors": 36, "structure_from_the_learned_potential": {"lattice_angstrom": [[8.027, 0.0, 0.0], [0.0, 8.027, 0.0], [-3.291, 3.781, 35.186]], "species": ["Ni", "Ni", "W", "W", "Ni", "Ni", "Ni", "Ni", "Ni", "Ni", "Ge", "Ge", "Ni", "Ni", "Ni", "Ge", "Ni", "Ge", "Ni", "Ni", "Ni", "Ge", "Ge", "Ge", "Ge", "Ge", "Ge", "Ge", "Ge", "Ge", "Ge", "Ge", "Ge", "Ge", "Ge", "Ge", "Ge", "Ge", "Ge", "Ge", "Ge", "Ge", "Ge", "Ge", "Ge", "Ge", "Ge", "Ge", "Ge", "Ge", "Ge", "Ge", "Ge", "Ge", "Ge", "Ge", "Ge", "Ge", "Ge", "Ge", "Ge", "Ge", "Ge", "Ge", "Ge", "Ge", "Ge", "Ge", "Ge", "Ge", "Ge", "Ge", "Ge", "Ge", "Ge", "Ni", "Ge", "Ni", "Ge", "Ge", "Ni", "Ni", "Ni", "Ge", "Ni", "Ni", "Ni", "Ge", "Ge", "Ni", "Ni", "Ni", "Ni", "Ni", "Ni", "Ni", "W", "Ni", "W", "W", "W", "Ni", "Ni", "Ni", "Ni", "Ni", "Ni", "Ni", "Ni", "W", "W", "Ni", "Ni", "Ni", "Ni", "Ni", "Ni", "Ni", "Ni", "W", "W", "Ni", "Ni", "Ni", "Ni", "Ni", "Ni", "Ni", "Ni", "W", "W", "Ni", "Ni", "Ni", "Ni", "Ni", "Ni", "Ni", "Ni"], "cartesian_positions_angstrom": [[4.2, 5.518, -13.914], [0.199, 1.513, -13.911], [7.335, 3.919, -13.897], [3.323, 7.943, -13.888], [5.015, 3.05, -13.862], [1.016, 7.039, -13.852], [1.717, 4.648, -13.811], [6.572, 6.272, -13.796], [2.568, 2.275, -13.799], [5.713, 0.645, -13.762], [7.577, 7.924, -12.313], [3.504, 3.936, -12.282], [6.653, 2.222, -12.135], [2.589, 6.165, -12.113], [1.788, 0.659, -12.04], [4.803, 6.897, -11.979], [5.782, 4.621, -11.981], [0.868, 2.996, -11.968], [0.184, 5.454, -11.939], [4.143, 1.637, -11.846], [6.042, 0.227, -10.647], [6.718, 5.98, -10.158], [5.594, 2.419, -10.114], [2.504, 1.95, -10.109], [1.613, 5.99, -10.046], [1.96, 8.011, -8.633], [2.054, 3.98, -8.653], [5.996, 4.212, -8.518], [6.053, 0.082, -8.43], [0.039, 3.945, -7.172], [3.961, 7.992, -7.147], [3.979, 4.086, -7.108], [0.044, 0.027, -7.074], [3.999, 6.048, -5.655], [4.012, 2.009, -5.721], [0.015, 5.981, -5.714], [0.004, 2.013, -5.659], [6.02, 2.007, -4.257], [6.02, 6.02, -4.257], [2.007, 2.007, -4.257], [2.007, 6.02, -4.257], [6.02, 4.013, -2.838], [6.02, 8.027, -2.838], [2.007, 4.013, -2.838], [2.007, 8.027, -2.838], [0.0, 0.0, -1.419], [0.0, 4.013, -1.419], [4.013, 0.0, -1.419], [4.013, 4.013, -1.419], [0.0, 2.007, 0.0], [0.0, 6.02, 0.0], [4.013, 2.007, 0.0], [4.013, 6.02, 0.0], [2.007, 6.02, 1.419], [2.007, 2.007, 1.419], [6.02, 6.02, 1.419], [6.02, 2.007, 1.419], [2.007, 8.027, 2.838], [2.007, 4.013, 2.838], [6.02, 8.027, 2.838], [6.02, 4.013, 2.838], [4.013, 4.013, 4.257], [4.013, 0.0, 4.257], [8.027, 4.013, 4.257], [8.027, 0.0, 4.257], [3.917, 6.004, 5.669], [4.045, 2.035, 5.725], [7.91, 6.048, 5.672], [8.039, 1.966, 5.72], [1.871, 6.007, 7.055], [5.906, 6.164, 7.105], [6.041, 2.107, 7.19], [2.034, 1.932, 7.174], [1.568, 3.899, 8.58], [5.666, 0.109, 8.612], [2.988, 5.875, 9.024], [6.307, 4.488, 8.839], [7.481, 2.542, 9.057], [2.186, 8.119, 8.856], [7.421, 6.383, 10.405], [4.094, 7.769, 10.382], [5.587, 3.016, 10.708], [0.942, 1.262, 10.684], [4.617, 5.37, 10.662], [6.544, 0.596, 10.671], [2.438, 4.229, 10.745], [1.672, 6.878, 10.788], [3.338, 1.947, 10.773], [0.094, 3.524, 11.045], [5.719, 6.873, 12.335], [6.476, 4.5, 12.5], [0.87, 5.275, 12.472], [4.914, 1.249, 12.469], [2.519, 0.42, 12.506], [3.265, 6.052, 12.499], [7.253, 2.009, 12.553], [0.111, 7.723, 12.56], [1.722, 2.793, 12.599], [4.103, 3.656, 12.672], [4.106, 7.658, 14.271], [0.069, 3.676, 14.298], [2.46, 4.483, 14.287], [6.47, 0.432, 14.272], [3.3, 2.01, 14.309], [7.285, 6.075, 14.239], [5.72, 2.823, 14.293], [1.689, 6.85, 14.27], [4.92, 5.3, 14.268], [0.894, 1.252, 14.295], [4.097, 3.66, 16.053], [0.076, 7.663, 16.05], [2.481, 0.431, 16.047], [6.489, 4.461, 16.042], [3.289, 6.051, 16.045], [7.307, 2.036, 16.046], [5.713, 6.857, 16.052], [1.698, 2.853, 16.041], [4.9, 1.25, 16.06], [0.872, 5.276, 16.045], [4.095, 7.66, 17.809], [0.084, 3.648, 17.803], [2.477, 4.458, 17.807], [6.493, 0.446, 17.808], [3.288, 2.041, 17.809], [7.3, 6.047, 17.813], [5.708, 2.851, 17.812], [1.695, 6.857, 17.811], [4.894, 5.266, 17.816], [0.886, 1.257, 17.811], [4.076, 3.642, 19.574], [0.072, 7.655, 19.558], [2.477, 0.453, 19.564], [6.49, 4.46, 19.568], [3.279, 6.033, 19.582], [7.297, 2.031, 19.582], [5.711, 6.867, 19.572], [1.698, 2.863, 19.583], [4.907, 1.262, 19.577], [0.892, 5.27, 19.586]]}, "structure_relaxed_in_r2scan": {"lattice_angstrom": [[8.027, 0.0, 0.0], [0.0, 8.027, 0.0], [-3.286, 3.795, 35.16]], "species": ["Ni", "Ni", "W", "W", "Ni", "Ni", "Ni", "Ni", "Ni", "Ni", "Ge", "Ge", "Ni", "Ni", "Ni", "Ge", "Ni", "Ge", "Ni", "Ni", "Ni", "Ge", "Ge", "Ge", "Ge", "Ge", "Ge", "Ge", "Ge", "Ge", "Ge", "Ge", "Ge", "Ge", "Ge", "Ge", "Ge", "Ge", "Ge", "Ge", "Ge", "Ge", "Ge", "Ge", "Ge", "Ge", "Ge", "Ge", "Ge", "Ge", "Ge", "Ge", "Ge", "Ge", "Ge", "Ge", "Ge", "Ge", "Ge", "Ge", "Ge", "Ge", "Ge", "Ge", "Ge", "Ge", "Ge", "Ge", "Ge", "Ge", "Ge", "Ge", "Ge", "Ge", "Ge", "Ni", "Ge", "Ni", "Ge", "Ge", "Ni", "Ni", "Ni", "Ge", "Ni", "Ni", "Ni", "Ge", "Ge", "Ni", "Ni", "Ni", "Ni", "Ni", "Ni", "Ni", "W", "Ni", "W", "W", "W", "Ni", "Ni", "Ni", "Ni", "Ni", "Ni", "Ni", "Ni", "W", "W", "Ni", "Ni", "Ni", "Ni", "Ni", "Ni", "Ni", "Ni", "W", "W", "Ni", "Ni", "Ni", "Ni", "Ni", "Ni", "Ni", "Ni", "W", "W", "Ni", "Ni", "Ni", "Ni", "Ni", "Ni", "Ni", "Ni"], "cartesian_positions_angstrom": [[4.21, 5.505, -13.923], [0.212, 1.504, -13.911], [7.326, 3.902, -13.88], [3.311, 7.927, -13.868], [5.008, 3.02, -13.861], [1.006, 7.014, -13.854], [1.714, 4.621, -13.807], [6.573, 6.257, -13.785], [2.56, 2.259, -13.789], [5.7, 0.614, -13.743], [7.582, 7.927, -12.329], [3.51, 3.936, -12.3], [6.644, 2.187, -12.136], [2.598, 6.147, -12.11], [1.805, 0.623, -12.009], [4.836, 6.849, -11.992], [5.799, 4.59, -11.96], [0.864, 2.968, -11.965], [0.193, 5.446, -11.925], [4.144, 1.655, -11.833], [6.027, 0.205, -10.655], [6.73, 5.98, -10.145], [5.607, 2.409, -10.11], [2.52, 1.993, -10.115], [1.599, 6.017, -10.048], [1.947, 8.039, -8.639], [2.051, 4.004, -8.649], [5.989, 4.211, -8.508], [6.057, 0.083, -8.441], [0.04, 3.951, -7.174], [3.958, 8.01, -7.152], [3.973, 4.099, -7.105], [0.046, 0.032, -7.071], [3.999, 6.058, -5.654], [4.014, 2.023, -5.724], [0.018, 5.985, -5.718], [-0.002, 2.019, -5.655], [6.02, 2.007, -4.257], [6.02, 6.02, -4.257], [2.007, 2.007, -4.257], [2.007, 6.02, -4.257], [6.02, 4.013, -2.838], [6.02, 8.027, -2.838], [2.007, 4.013, -2.838], [2.007, 8.027, -2.838], [0.0, 0.0, -1.419], [0.0, 4.013, -1.419], [4.013, 0.0, -1.419], [4.013, 4.013, -1.419], [0.0, 2.007, 0.0], [0.0, 6.02, 0.0], [4.013, 2.007, 0.0], [4.013, 6.02, 0.0], [2.007, 6.02, 1.419], [2.007, 2.007, 1.419], [6.02, 6.02, 1.419], [6.02, 2.007, 1.419], [2.007, 8.027, 2.838], [2.007, 4.013, 2.838], [6.02, 8.027, 2.838], [6.02, 4.013, 2.838], [4.013, 4.013, 4.257], [4.013, 0.0, 4.257], [8.027, 4.013, 4.257], [8.027, 0.0, 4.257], [3.918, 6.011, 5.677], [4.05, 2.04, 5.73], [7.912, 6.054, 5.671], [8.054, 1.969, 5.708], [1.865, 6.026, 7.069], [5.912, 6.146, 7.102], [6.068, 2.041, 7.195], [2.034, 1.942, 7.18], [1.576, 3.927, 8.574], [5.644, 0.075, 8.62], [3.023, 5.892, 9.036], [6.366, 4.517, 8.86], [7.48, 2.549, 9.064], [2.184, 8.12, 8.866], [7.399, 6.35, 10.446], [4.095, 7.768, 10.402], [5.59, 2.972, 10.715], [0.941, 1.244, 10.672], [4.619, 5.326, 10.662], [6.533, 0.584, 10.666], [2.422, 4.23, 10.742], [1.663, 6.858, 10.791], [3.329, 1.952, 10.766], [0.113, 3.499, 11.07], [5.728, 6.853, 12.333], [6.481, 4.487, 12.499], [0.861, 5.267, 12.465], [4.914, 1.233, 12.468], [2.538, 0.415, 12.496], [3.279, 6.051, 12.502], [7.253, 1.992, 12.556], [0.119, 7.725, 12.558], [1.734, 2.771, 12.608], [4.104, 3.644, 12.664], [4.107, 7.651, 14.266], [0.067, 3.671, 14.29], [2.469, 4.488, 14.282], [6.472, 0.418, 14.266], [3.308, 2.011, 14.308], [7.291, 6.072, 14.234], [5.72, 2.811, 14.292], [1.69, 6.842, 14.259], [4.924, 5.279, 14.264], [0.896, 1.232, 14.29], [4.098, 3.653, 16.047], [0.075, 7.654, 16.046], [2.49, 0.426, 16.041], [6.496, 4.455, 16.038], [3.292, 6.052, 16.038], [7.309, 2.033, 16.04], [5.705, 6.845, 16.046], [1.688, 2.846, 16.031], [4.908, 1.233, 16.053], [0.875, 5.264, 16.037], [4.097, 7.653, 17.799], [0.084, 3.64, 17.795], [2.486, 4.453, 17.799], [6.506, 0.441, 17.802], [3.286, 2.044, 17.795], [7.3, 6.046, 17.804], [5.702, 2.847, 17.808], [1.691, 6.851, 17.802], [4.89, 5.248, 17.812], [0.885, 1.239, 17.808], [4.072, 3.633, 19.575], [0.068, 7.643, 19.562], [2.492, 0.449, 19.555], [6.504, 4.458, 19.563], [3.283, 6.035, 19.574], [7.303, 2.036, 19.572], [5.703, 6.87, 19.558], [1.693, 2.866, 19.571], [4.907, 1.25, 19.566], [0.892, 5.254, 19.576]]}}], "notes_on_the_results": {"notes": ["at hole barriers under 0.02 eV the Fermi level is inside r²SCAN's own valence band, whose holes may hold the barrier up", "in 1 of its 2 cells the two crystals have mixed, so the interface isn't abrupt: the barrier there is that of the mixed layer found, and not of the contact's own crystal and face, and the interface energy includes the heat of that reaction, as far as this thin cell and short search let it go", "the search could add or remove atoms at the chemical potentials given, as if from a reservoir, and the interface energy includes what that gained; had the two crystals been their only source, with pure elements left over, the same cells would give 0.59 J/m², or less if those elements reacted in turn"]}, "run_times": ["structure search with the learned potential PET-MAD, 8 runs (139 to 238 atoms): 629 to 1,839 s each on 16 vCPUs (AMD EPYC, Intel Xeon).", "r²SCAN relaxation in our DFT code (238 atoms): 246 s on 60 vCPUs (AMD EPYC).", "r²SCAN single point in our DFT code (238 atoms): 1,153 s on 60 vCPUs (AMD EPYC).", "r²SCAN relaxation in our DFT code (139 atoms): 164 s on 16 vCPUs (AMD EPYC).", "r²SCAN single point in our DFT code (139 atoms): 606 s on 16 vCPUs (Intel Xeon)."]}